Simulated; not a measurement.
{"formula": "WO3", "space_group": "P2_1/c", "property": "an insulator's band gap by Slater's half-occupation idea, a semilocal stand-in for GW", "method": {"name": "the DFT-1/2 method, starting from the crystal as relaxed in r²SCAN", "program": "VASP 6.6.1; Quantum ESPRESSO 7.5 for the free atoms' tabulated potentials", "run_in": "PBEsol-1/2", "in_general": "Ferreira, Marques and Teles's method (2008) adds to PBEsol the change in an atom's potential on losing half an electron, cut off to give the widest gap. It is self-consistent, without spin–orbit coupling. Against Tran and Blaha's measured gaps (2017), ours average 0.3 eV too wide for 32 semiconductors (at worst 1.0), and too narrow for five wide-gap oxides (0.5), seven wide-gap halides (1.0), and copper(I) oxide and halides (0.9). Quantum ESPRESSO's atomic code gives that change in the potential, and VASP the levels. Our own scripts trim the change, add it to the PAW data, choose the shells and radii, and find the band edges.", "caveats": ["Its base functional and its rule for d shells were kept here partly because the alternatives overshot measured gaps further, and this crystal may have been among those compared."]}, "structure": {"cell": {"a": 7.341, "b": 7.554, "c": 10.603, "beta": 133.12}, "sites": [["W", "4e", 0.0331, 0.0301, 0.2807], ["W", "4e", 0.4688, 0.5255, 0.7168], ["O", "4e", 0.0229, 0.2406, 0.7353], ["O", "4e", 0.2134, 0.0106, 0.9951], ["O", "4e", 0.2238, 0.0355, 0.5055], ["O", "4e", 0.2787, 0.5339, 0.2787], ["O", "4e", 0.2801, 0.5336, 0.7807], ["O", "4e", 0.5026, 0.7405, 0.2206]], "relaxed_in": "r²SCAN", "starting_structure": "a measured one from the Crystallography Open Database"}, "values": {"band_gap_in_PBEsol-1/2_in_eV": 3.28, "excess_of_the_least_direct_gap_over_the_band_gap_in_PBEsol-1/2_in_eV": 0}, "notes_on_the_results": {"notes": ["Band gap in PBEsol-1/2, by VASP, on the structure that r²SCAN gave: 3.28 eV, direct, at Γ.", "In plain PBEsol, the valence top's projection on the atoms' orbitals is 97% O p. Half an electron was taken from O 2p.", "The radius was scanned on a coarser k-mesh, where plain PBEsol gives a gap of 1.66 eV. With O 2p's potential cut off at 1.06, 1.24 and 1.45 Å, the gap is 2.94, 3.22 and 3.22 eV, so 1.34 Å was taken, at the peak of a curve through those.", "With the correction, the projection is 98% O p at the valence top, and 89% W d at the conduction bottom.", "Band gap in r²SCAN itself, by our DFT code in the ground state: 2.04 eV, direct, at Γ."]}, "run_times": {"this_calculation": ["VASP, PBEsol-1/2 ground state and band-edge search, with the coarser runs that choose the correction (32 atoms, 3×3×3 k-mesh): 18 min on 16 vCPUs (Intel Xeon)."]}}